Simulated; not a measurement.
{"formula": "K2ReF6", "space_group": "P-3m1", "property": "altermagnetism and spin splitting", "method": {"name": "r²SCAN", "program": "our DFT code", "known_error": "Its classing of a given order agreed with a second analysis for all 137 antiferromagnets in our tests, so it is as sure as the calculated order and structure."}, "notes": ["These values belong to the calculated collinear order, which may well not be the real one, and another order would have others.", "The values leave out spin–orbit coupling.", "The remaining notes are on the crystal's structure and ground state.", "With spin–orbit coupling a gap in r²SCAN is usually too narrow, so it needn't be nearer the real one than the gap without.", "The magnetic orders were compared without spin–orbit coupling, which is strong on Re, and can change which is lowest.", "r²SCAN can choose the wrong magnetic order, or give one to a crystal that really has none."], "caution": "The crystal's structure or ground state is in some doubt; see the notes after the results.", "values": {"is_altermagnet": false, "largest_spin_moment_within_a_sphere_μB": 1.47}, "structure": {"cell": {"a": 5.851, "c": 4.523}, "sites": [["K", "2d", "1/3", "2/3", 0.2909], ["Re", "1a", 0, 0, 0], ["F", "6i", 0.164, 0.836, 0.7699]], "relaxed_in": "r²SCAN", "starting_structure": "a measured one from the Crystallography Open Database"}, "ground_state": {"method": "r²SCAN", "program": "our DFT code", "energy_above_hull_meV_per_atom": 0, "magnetic_order": "antiferromagnetic"}, "notes_on_the_results": {"notes": ["In the calculated order, spins are opposed in all of the Re–Re pairs at 4.52 Å and in 2/3 at 5.85 Å. The real crystal's pattern can be another.", "It isn't an altermagnet, since a translation takes one spin's atoms to the other's, which makes the two spins' bands the same at every k-point. None of the orders that were searched is one.", "The remaining notes are on the crystal's structure and ground state.", "Only estimates put some other structures of this formula higher, so one may still be lower. They rest partly on stored DFT results in our DFT code's r²SCAN+rVV10 and VASP's r²SCAN, shifted by a fit to the scale of our DFT code's r²SCAN, and partly on a structure that a learned potential relaxed, and DFT didn't.", "Without a U, the gap in r²SCAN of a compound with moments on an open d shell can be several times too narrow."]}}